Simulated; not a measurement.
{"material": "amorphous SiO₂/largely crystalline HfO₂ with an oxide layer of 75% Zr and 25% Ti", "family": "dipole layers between amorphous silica and largely crystalline hafnia", "design": {"dopant": "Zr", "codopant": "Ti", "share": 25}, "added_cations_1e14_per_cm2": {"Ti": 1.81, "Zr": 5.44}, "method": "Learned potentials made this structure. NEP89 quenched the two films, and PET-MAD relaxed them, and then, with every mass set to 25 u, melted the middle of the stack at 5000 K, held it at 3200 K for 4.5 ps, cooled it to 1400 K in 9 ps and then to 100 K, and relaxed it. r²SCAN at 500 eV (PAW, Γ point, dipole correction) then relaxed it for up to 12 steps, towards 0.12 eV/Å. Atoms tagged 0 stayed where the potentials put them, and those tagged 2 moved as one body. The undoped stacks' and crystalline oxides' values were calculated beforehand in the DFT code, with the same PAW files. A threshold shift is the vacuum step of a blank, which is the same stack with a layer of HfO₂, less this stack's.", "check_against_measurements": "This method missed its check: for six elements, differences between mean shifts were 0.32 V off, where 0.25 was allowed and predicting no change gives 0.44. That supports a large change's direction, and not its size. The other quantities are unchecked. Measured with Ti alone, in other stacks: about +0.25 V for 1 nm of its oxide (Maeng et al., Applied Physics Letters 96, 082905, 2010). No measured shift was compared for Zr.", "limits": "There is no silicon channel, gate metal or fixed charge, and the layer was put at the interface by hand. The potentials have no explicit long-range electrostatics. PET-MAD's energies favour large dipoles more than r²SCAN's do, so it probably exaggerates differences between layers. The slab's free faces can set its gap. The melt's height is fixed by an assumed volume for each oxide, which the added thickness mostly repeats.", "note": "This is one small glass. Its step scatters from glass to glass by 0.6 to 1.2 V, depending on the layer, so only the mean of many is a prediction. A state's shares are as the DFT code divides it among the atoms, and another division would give other shares.", "zero_of_the_shifts": "The blank only adds HfO₂ to HfO₂, which should shift nothing, yet its vacuum step lies 0.26 ± 0.05 V from that of the stack with no layer, for an unknown cause. So the zero of these shifts is unsure by about that much, and those from the blank were mostly more negative than the measured ones. This layer's mean shift is negative from the blank and positive from the stack with no layer, so the calculation doesn't show which way it moves a threshold.", "threshold_shift_of_all_cells_V": {"mean": -0.047, "standard_error": 0.061, "cells": 127, "mean_from_the_stack_with_no_layer": 0.218}, "r2SCAN": {"vacuum_step_hafnia_less_silica_eV": -1.487, "slab_gap_eV": 3.591, "highest_filled_state_shares": {"O": 0.95, "Si": 0.01, "Hf": 0.03, "Zr": 0.01, "Ti": 0.0}, "lowest_empty_state_shares": {"O": 0.21, "Si": 0.0, "Hf": 0.03, "Zr": 0.08, "Ti": 0.68}, "threshold_shift_V": 0.72, "largest_force_left_eV_per_angstrom": 0.095, "dopants": {"Ti": {"effective_coordination_number": 4.34, "oxygen_bond_angstrom": 1.86, "share_of_its_oxygens_on_Si": 0.22, "share_of_its_oxygens_on_Hf": 0.67}, "Zr": {"effective_coordination_number": 5.19, "oxygen_bond_angstrom": 2.078, "share_of_its_oxygens_on_Si": 0.26, "share_of_its_oxygens_on_Hf": 0.74}}, "Si_O_Si_bridges": 42, "oxygens_on_one_Si": 12, "O_O_bonds": 0}, "structure_from_the_learned_potentials": {"cell_angstrom": [10.5, 10.5, 29.0], "elements": "O Si Si O O Si Si O O Si O O O O O O Si Si O O O O O Si O O O O O Si O O Si Si Si O O O O O Si O Si O O Si O Si O O O O O O Si Si Si O Si O Si O O O O O Si Si Si O O O O O Hf O O O O O Hf O Hf O Hf O O O O Hf O O O O O Hf O Hf Hf O Hf O O Hf Hf O O O O Hf O O Hf O O Hf Hf O Hf Hf O Hf Hf O O O Hf O O O O Hf O Hf O O Hf Hf O O O O O O O Zr O Zr O O Zr Zr O O O Ti Ti O O O O O Zr Zr O O O O", "tags": "100010010110110111110011000011111010011100101100100110011100101100100111222212212121221211222221122221211212112212211212111111212112211222111111111111111111111111111111", "positions_angstrom": [[3.024, 5.205, 16.391], [0.858, 0.258, 6.517], [0.683, 7.931, 6.169], [0.767, 7.976, 7.799], [9.76, 3.399, 12.854], [5.648, 7.048, 6.424], [1.409, 3.101, 6.582], [4.93, 5.348, 12.819], [6.904, 7.275, 5.371], [2.178, 0.894, 14.061], [10.37, 9.527, 12.036], [8.52, 2.298, 8.044], [3.118, 2.039, 13.375], [5.529, 0.524, 11.428], [2.857, 6.079, 7.889], [2.257, 10.157, 12.929], [1.116, 6.726, 13.761], [4.73, 2.725, 9.69], [7.944, 9.948, 11.262], [1.801, 9.067, 10.296], [10.346, 3.455, 6.324], [1.143, 9.414, 5.635], [2.056, 5.402, 13.859], [9.252, 9.065, 10.963], [4.306, 6.373, 5.768], [8.108, 4.556, 6.823], [7.948, 8.412, 7.456], [8.141, 2.042, 5.571], [5.945, 9.678, 17.926], [7.505, 2.507, 9.298], [0.58, 2.687, 10.615], [2.306, 4.593, 10.033], [5.463, 5.123, 11.338], [8.178, 8.204, 5.835], [6.355, 9.704, 11.03], [1.36, 10.481, 8.04], [1.685, 6.778, 5.641], [3.248, 2.084, 10.052], [6.257, 9.326, 9.448], [1.624, 7.663, 12.549], [8.206, 0.493, 6.125], [6.148, 6.028, 7.572], [9.707, 3.336, 11.265], [6.993, 0.261, 7.22], [2.895, 0.637, 15.537], [1.442, 9.15, 11.931], [1.627, 2.932, 8.169], [8.802, 3.104, 6.648], [9.878, 9.349, 9.488], [5.395, 8.51, 7.153], [6.852, 3.969, 9.074], [8.41, 2.48, 10.648], [4.578, 5.889, 10.173], [9.749, 0.4, 6.639], [2.838, 5.842, 6.295], [1.902, 3.029, 9.754], [8.438, 6.044, 10.619], [7.017, 5.592, 11.289], [6.639, 9.308, 7.888], [1.596, 1.596, 5.949], [9.805, 1.274, 15.204], [2.412, 4.269, 6.009], [5.845, 8.531, 12.064], [6.014, 1.776, 9.273], [9.667, 7.594, 5.646], [8.064, 9.692, 5.13], [3.518, 5.207, 9.127], [0.899, 9.18, 8.89], [7.376, 5.182, 8.14], [8.287, 6.166, 9.009], [10.086, 6.229, 13.685], [4.322, 3.869, 8.58], [4.59, 6.548, 22.058], [4.26, 8.297, 23.869], [3.111, 10.048, 23.443], [7.069, 4.798, 23.823], [8.316, 6.082, 18.032], [9.513, 8.301, 23.866], [7.111, 10.051, 21.864], [0.746, 4.875, 20.194], [0.448, 1.298, 22.337], [0.744, 3.117, 18.404], [5.704, 4.797, 22.345], [0.43, 6.629, 18.246], [3.114, 3.047, 23.441], [1.816, 4.803, 23.819], [3.399, 10.214, 18.401], [7.117, 6.542, 21.862], [4.552, 2.994, 16.155], [7.171, 10.178, 19.698], [4.587, 3.048, 22.05], [4.586, 10.051, 22.059], [9.838, 6.551, 22.054], [1.815, 1.298, 23.809], [9.512, 4.803, 23.87], [9.642, 8.363, 18.339], [5.864, 8.3, 20.201], [8.367, 6.548, 23.446], [5.702, 1.3, 22.348], [9.51, 1.294, 23.865], [8.366, 3.049, 23.452], [4.046, 7.529, 14.389], [1.862, 3.052, 21.857], [2.148, 3.22, 19.737], [6.733, 3.187, 15.776], [7.118, 3.048, 21.865], [1.086, 1.281, 20.122], [9.838, 3.052, 22.061], [8.537, 1.273, 20.018], [10.026, 1.352, 18.534], [9.832, 10.048, 22.048], [7.071, 8.298, 23.815], [3.969, 5.584, 14.498], [1.862, 10.045, 21.856], [1.866, 6.548, 21.857], [7.288, 3.036, 19.702], [7.139, 6.375, 19.749], [4.256, 1.302, 23.869], [7.158, 6.552, 16.414], [3.114, 6.547, 23.445], [3.17, 4.978, 19.32], [1.92, 9.874, 19.751], [1.965, 6.649, 19.738], [9.548, 4.886, 10.788], [8.757, 3.006, 18.176], [3.21, 8.261, 20.185], [0.453, 4.802, 22.342], [8.763, 0.057, 14.967], [1.819, 8.3, 23.814], [5.998, 1.317, 20.134], [0.638, 8.237, 20.227], [8.365, 10.047, 23.445], [7.068, 1.302, 23.824], [9.863, 4.688, 18.519], [2.813, 7.289, 17.895], [4.258, 4.794, 23.864], [0.452, 8.302, 22.338], [5.7, 8.299, 22.345], [7.987, 5.011, 15.398], [5.217, 10.432, 14.097], [5.762, 6.653, 18.057], [8.316, 8.255, 19.755], [8.473, 10.286, 18.018], [6.228, 2.84, 13.91], [5.194, 3.459, 11.126], [4.51, 8.371, 18.611], [5.572, 5.246, 15.848], [5.019, 1.675, 12.95], [8.904, 7.487, 11.15], [3.613, 2.564, 18.466], [4.233, 1.174, 16.944], [7.414, 9.91, 16.243], [6.345, 1.217, 16.387], [6.519, 8.22, 15.229], [5.922, 4.775, 20.208], [1.578, 6.3, 16.643], [5.336, 8.67, 13.83], [8.835, 2.619, 15.224], [6.35, 3.627, 17.901], [10.467, 1.216, 16.643], [8.497, 4.749, 20.071], [8.551, 8.134, 16.65], [9.744, 4.467, 14.581], [4.51, 4.451, 17.738], [0.453, 9.896, 18.401], [1.293, 7.424, 15.275], [0.2, 4.964, 16.381], [0.6, 1.297, 14.193]]}, "structure_after_r2SCAN": {"cell_angstrom": [10.5, 10.5, 29.0], "elements": "O Si Si O O Si Si O O Si O O O O O O Si Si O O O O O Si O O O O O Si O O Si Si Si O O O O O Si O Si O O Si O Si O O O O O O Si Si Si O Si O Si O O O O O Si Si Si O O O O O Hf O O O O O Hf O Hf O Hf O O O O Hf O O O O O Hf O Hf Hf O Hf O O Hf Hf O O O O Hf O O Hf O O Hf Hf O Hf Hf O Hf Hf O O O Hf O O O O Hf O Hf O O Hf Hf O O O O O O O Zr O Zr O O Zr Zr O O O Ti Ti O O O O O Zr Zr O O O O", "tags": "100010010110110111110011000011111010011100101100100110011100101100100111222212212121221211222221122221211212112212211212111111212112211222111111111111111111111111111111", "positions_angstrom": [[3.017, 5.046, 16.269], [0.858, 0.258, 6.517], [0.683, 7.931, 6.169], [0.767, 7.976, 7.799], [9.782, 3.256, 12.754], [5.648, 7.048, 6.424], [1.409, 3.101, 6.582], [4.925, 5.319, 12.728], [6.904, 7.275, 5.371], [2.164, 0.797, 13.957], [10.407, 9.44, 12.043], [8.52, 2.298, 8.044], [3.088, 1.956, 13.276], [5.547, 0.456, 11.379], [2.857, 6.079, 7.889], [2.322, 10.026, 12.876], [1.068, 6.621, 13.631], [4.72, 2.698, 9.64], [7.948, 9.831, 11.313], [1.825, 9.028, 10.259], [10.346, 3.455, 6.324], [1.143, 9.414, 5.635], [2.001, 5.296, 13.812], [9.279, 8.996, 10.975], [4.306, 6.373, 5.768], [8.108, 4.556, 6.823], [7.948, 8.412, 7.456], [8.141, 2.042, 5.571], [5.928, 9.52, 17.684], [7.478, 2.489, 9.27], [0.583, 2.6, 10.552], [2.333, 4.554, 10.041], [5.496, 5.075, 11.265], [8.178, 8.204, 5.835], [6.367, 9.626, 11.025], [1.36, 10.481, 8.04], [1.685, 6.778, 5.641], [3.256, 2.044, 10.022], [6.284, 9.286, 9.444], [1.641, 7.536, 12.433], [8.206, 0.493, 6.125], [6.148, 6.028, 7.572], [9.704, 3.236, 11.173], [6.993, 0.261, 7.22], [2.85, 0.529, 15.431], [1.469, 9.052, 11.883], [1.627, 2.932, 8.169], [8.802, 3.104, 6.648], [9.883, 9.348, 9.506], [5.395, 8.51, 7.153], [6.852, 3.969, 9.074], [8.381, 2.4, 10.613], [4.616, 5.861, 10.113], [9.749, 0.4, 6.639], [2.838, 5.842, 6.295], [1.917, 2.995, 9.743], [8.477, 5.984, 10.596], [7.051, 5.548, 11.27], [6.639, 9.308, 7.888], [1.596, 1.596, 5.949], [9.756, 1.141, 14.974], [2.412, 4.269, 6.009], [5.786, 8.438, 11.996], [5.998, 1.756, 9.213], [9.667, 7.594, 5.646], [8.064, 9.692, 5.13], [3.521, 5.181, 9.106], [0.899, 9.18, 8.89], [7.376, 5.182, 8.14], [8.302, 6.157, 8.995], [10.049, 6.105, 13.501], [4.305, 3.841, 8.534], [4.565, 6.386, 21.818], [4.235, 8.136, 23.629], [3.087, 9.886, 23.203], [7.044, 4.636, 23.583], [8.305, 5.938, 17.802], [9.488, 8.139, 23.626], [7.087, 9.89, 21.624], [0.707, 4.714, 19.959], [0.423, 1.137, 22.097], [0.73, 2.958, 18.153], [5.68, 4.636, 22.105], [0.411, 6.473, 18.024], [3.09, 2.886, 23.201], [1.792, 4.642, 23.579], [3.408, 10.065, 18.212], [7.093, 6.38, 21.622], [4.546, 2.836, 15.976], [7.148, 10.008, 19.453], [4.563, 2.886, 21.81], [4.561, 9.889, 21.819], [9.814, 6.39, 21.814], [1.79, 1.137, 23.569], [9.487, 4.642, 23.63], [9.628, 8.211, 18.096], [5.845, 8.156, 19.969], [8.343, 6.387, 23.206], [5.678, 1.139, 22.108], [9.485, 1.132, 23.625], [8.341, 2.888, 23.212], [3.979, 7.386, 14.374], [1.837, 2.89, 21.617], [2.108, 3.058, 19.504], [6.752, 3.06, 15.624], [7.093, 2.887, 21.625], [1.066, 1.122, 19.882], [9.813, 2.891, 21.821], [8.522, 1.098, 19.785], [10.008, 1.19, 18.301], [9.807, 9.887, 21.808], [7.046, 8.136, 23.575], [3.951, 5.437, 14.398], [1.837, 9.884, 21.616], [1.842, 6.386, 21.617], [7.277, 2.864, 19.477], [7.114, 6.22, 19.514], [4.232, 1.141, 23.629], [7.14, 6.423, 16.205], [3.089, 6.386, 23.204], [3.132, 4.824, 19.121], [1.902, 9.716, 19.516], [1.941, 6.493, 19.514], [9.553, 4.788, 10.71], [8.744, 2.844, 17.956], [3.19, 8.096, 19.968], [0.428, 4.641, 22.102], [8.701, -0.055, 14.695], [1.794, 8.139, 23.574], [5.976, 1.15, 19.889], [0.611, 8.083, 19.986], [8.341, 9.886, 23.205], [7.044, 1.141, 23.584], [9.839, 4.53, 18.298], [2.776, 7.167, 17.678], [4.234, 4.632, 23.624], [0.427, 8.14, 22.098], [5.676, 8.138, 22.105], [7.972, 4.896, 15.205], [5.187, 10.316, 14.08], [5.746, 6.516, 17.848], [8.294, 8.095, 19.505], [8.462, 10.12, 17.787], [6.216, 2.765, 13.76], [5.202, 3.426, 11.063], [4.486, 8.217, 18.395], [5.557, 5.093, 15.691], [4.996, 1.556, 12.909], [8.975, 7.409, 11.136], [3.614, 2.407, 18.292], [4.264, 1.018, 16.782], [7.397, 9.771, 16.009], [6.382, 1.102, 16.234], [6.484, 8.081, 15.034], [5.879, 4.623, 19.963], [1.56, 6.16, 16.439], [5.228, 8.547, 13.742], [8.812, 2.499, 15.052], [6.348, 3.474, 17.71], [10.405, 1.026, 16.415], [8.461, 4.595, 19.84], [8.536, 7.992, 16.407], [9.74, 4.351, 14.429], [4.499, 4.284, 17.586], [0.453, 9.732, 18.157], [1.186, 7.343, 15.134], [0.191, 4.811, 16.205], [0.583, 1.187, 14.006]]}, "run_times": ["melt and quench of 2 cells with the learned potential PET-MAD, 64 runs (168 atoms): 2,771 to 4,837 s each on 4 vCPUs (AMD EPYC, Intel Xeon).", "r²SCAN relaxation, 128 runs (168 atoms): 106 to 725 s each on 16 vCPUs (AMD EPYC, Intel Xeon).", "HSE06 single point, 4 runs (168 atoms): 511 to 561 s each on 16 vCPUs (AMD EPYC)."]}